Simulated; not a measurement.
{"formula": "NbB", "space_group": "Cmcm", "property": "relaxed structure and ground state", "method": {"name": "PBE+D3", "program": "dft", "in_general": "The crystal is relaxed with density functional theory in a plane-wave PAW code, using PBE+D3, with spin. That is PBE, a GGA functional, with the D3(BJ) correction for dispersion forces. DFT starts from a learned potential's guess (PET-MAD or PET-OMat) where that lies near the starting structure, and from the starting structure too where the guess goes far. A few collinear magnetic orders are tried wherever a moment survives, and the relaxation keeps the starting symmetry unless such an order lowers it. All this is at 0 K, for perfectly ordered crystals, without zero-point energy, spin–orbit coupling or a Hubbard U."}, "structure": {"cell": {"a": 3.273, "b": 8.674, "c": 3.142}, "sites": [["Nb", "4c", 0, 0.1456, 0.25], ["B", "4c", 0, 0.4416, 0.25]], "relaxed_in": "PBE+D3", "starting_structure": "a measured one from the Crystallography Open Database", "before_relaxation": {"space_group": "Cmcm", "cell": {"a": 3.298, "b": 8.724, "c": 3.166}, "sites": [["Nb", "4c", 0, 0.146, 0.25], ["B", "4c", 0, 0.444, 0.25]]}}, "values": {"volume_Å3_per_atom": 11.15, "density_g_per_cm3": 7.72, "formation_energy_eV_per_atom": -0.848, "band_gap_eV": 0.0, "magnetic_order": "none"}, "measured": ["Measured at an unlisted temperature: a = 3.298 Å, b = 8.724 Å and c = 3.166 Å (Acta Chemica Scandinavica, 1950; COD 1511254). The relaxed volume is 2.1% smaller. In the measured cell, the relaxed fractional coordinates put every atom within 0.03 Å of its measured place."], "notes_on_the_results": {"notes": ["Relaxed NbB: space group Cmcm, 4 atoms in the primitive cell, 11.15 Å³ per atom, 7.72 g/cm³", "Neighbours: Nb has 7 B (4 at 2.39, 2 at 2.41 and 1 at 2.57 Å) and 10 Nb at 2.90 to 3.27 Å. B has 2 B at 1.87 Å (114° apart) and 7 Nb (4 at 2.39, 2 at 2.41 and 1 at 2.57 Å).", "Formation energy: −0.848 eV per atom, from bcc Nb (space group Im-3m) and α-rhombohedral B (space group R-3m).", "Magnetism: no moments. No lower state came from starting with parallel spins.", "Band gap (PBE+D3): none, so it is a metal. Its electrons could fill whole bands, but these overlap the next by at least 1.85 eV. The density of states at the Fermi level, averaged over about 0.1 eV, is 0.24 per eV per atom."]}, "run_times": {"this_calculation": ["PBE+D3 single point, 4 runs (4 atoms): from 1 s (672 k-points, light settings) to 4 s (672 k-points, spin-polarised, light settings) on 4 vCPUs, summing to 11 s.", "PBE+D3 relaxation (4 atoms, 864 k-points, 7 steps): 10 s on 4 vCPUs (AMD EPYC).", "PBE+D3 relaxation (4 atoms, 4,480 k-points, 5 steps): 14 s on 16 vCPUs (AMD EPYC).", "PBE+D3 single point with band energies (4 atoms, 972 k-points, bands at 704 k-points): 8 s on 4 vCPUs (Intel Xeon).", "s-dftd3, D3 dispersion energies at several volumes (4 atoms): 1 s on 4 vCPUs (AMD EPYC).", "Together these used 5.7 vCPU-minutes."]}}